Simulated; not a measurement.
{"formula": "AcInSn2Br8", "space_group": "P-1", "property": "relaxed structure and formation energy", "method": {"name": "r²SCAN+rVV10", "program": "dft", "known_error": "On compounds with a large volume per atom in our tests, it missed measured formation enthalpies by 0.06 eV per atom and volumes by 1.7% on average."}, "notes": ["The values with spin–orbit coupling rest on a further run, with no atom moved. All the others leave it out.", "The hull is built from a list of measured and predicted phases of these elements, in the same method. Most of those were relaxed by a learned potential and then loosely by DFT, which in a few left the potential's cell as it was.", "A label such as Br1 counts that element's sites, in the structure's order.", "Our list of phases has no other structure of this formula, so none was compared.", "Actinium has no stable isotope, so this crystal is radioactive.", "The gap of a halide in r²SCAN+rVV10 is typically 25 to 35% too narrow, by our tests."], "values": {"formation_energy_eV_per_atom": -1.241, "energy_above_hull_meV_per_atom": 100, "cohesive_energy_eV_per_atom": 3.35, "band_gap_eV": 2.44, "gap_is_direct": false, "least_direct_gap_eV": 2.78, "density_g_per_cm3": 4.56, "volume_Å3_per_atom": 37.0, "magnetic_order": "none", "formation_energy_with_spin_orbit_eV_per_atom": -1.232, "band_gap_with_spin_orbit_eV": 2.39, "least_direct_gap_with_spin_orbit_eV": 2.74, "dimensions_of_bonding": 3, "is_polar": false, "nearest_neighbours_Å": {"Sn–Br": 2.71, "Ac–Br": 3.03, "In–Br": 3.2}, "neighbours": {"In": "6 Br (2 at 3.20, 2 at 3.23 and 2 at 3.25 Å) [InBr₆ octahedron, angles 78 to 102°]", "Ac": "6 Br (2 at 3.03, 2 at 3.04 and 2 at 3.06 Å) [AcBr₆ octahedron, angles 83 to 97°]", "Sn": "6 Br at 2.71 to 3.42 Å [SnBr₆ octahedron, uneven bonds, angles 75 to 117°]", "Br1 and Br2": "1 Sn at 2.96 to 2.98 Å, 1 Ac at 3.03 to 3.04 Å and 1 In at 3.20 to 3.23 Å", "Br3": "2 Sn at 2.86 and 3.42 Å and 1 Ac at 3.06 Å", "Br4": "2 Sn at 2.71 and 3.18 Å and 1 In at 3.25 Å"}, "lowest_mixture_of_other_formulas": [{"formula": "AcBr3", "space_group": "P6_3/m", "share_of_atoms": 0.333, "formation_energy_eV_per_atom": -2.394, "structure_is_from": "the Materials Project"}, {"formula": "InBr3", "space_group": "C2/m", "share_of_atoms": 0.333, "formation_energy_eV_per_atom": -1.007, "structure_is_from": "the Materials Project"}, {"formula": "SnBr2", "space_group": "Pnma", "share_of_atoms": 0.25, "formation_energy_eV_per_atom": -0.832, "structure_is_from": "the Materials Project"}, {"formula": "Sn", "share_of_atoms": 0.083}], "energy_above_that_mixture_meV_per_atom": 100}, "structure": {"cell": {"a": 6.578, "b": 7.145, "c": 9.505, "alpha": 86.04, "beta": 85.03, "gamma": 89.89}, "sites": [["In", "1a", 0, 0, 0], ["Ac", "1b", 0, 0, 0.5], ["Sn", "2i", 0.5202, 0.5053, 0.2366], ["Br", "2i", 0.2471, 0.8346, 0.2554], ["Br", "2i", 0.2727, 0.8638, 0.7276], ["Br", "2i", 0.2562, 0.3594, 0.4742], ["Br", "2i", 0.2585, 0.366, 0.0648]], "relaxed_in": "r²SCAN+rVV10", "before_relaxation": {"source": "a calculated one from the Alexandria database", "space_group": "P-1", "cell": {"a": 6.981, "b": 7.378, "c": 9.438, "alpha": 87.35, "beta": 87.62, "gamma": 88.96}, "sites": [["In", "1a", 0, 0, 0], ["Ac", "1b", 0, 0, 0.5], ["Sn", "2i", 0.4974, 0.493, 0.24], ["Br", "2i", 0.2347, 0.8224, 0.2639], ["Br", "2i", 0.2535, 0.8451, 0.7331], ["Br", "2i", 0.2594, 0.3335, 0.477], ["Br", "2i", 0.2785, 0.3541, 0.0352]]}}, "notes_on_the_results": {"notes": ["DFT reaches this structure both by itself and after a learned potential has taken the relaxation's first steps. No distortion of lower symmetry was looked for, except any that an order of spins or orbitals brings, so the crystal may be unstable against one.", "Through its 6 Br, In shares edges with 2 Ac, and corners with 8 Sn. Through its 6 Br, Ac shares edges with 2 In, and corners with 8 Sn. Through its 6 Br, Sn shares edges with 2 Sn, and corners with 4 In and 4 Ac.", "The formation energy is relative to fcc In, fcc Ac, grey Sn and solid Br₂.", "No moments survive from a start with parallel spins.", "The band gap is indirect, from the zone-boundary point k = (0, 0, 0.5) to a point near k = (0.13, −0.2, 0.02). The least direct gap lies at Γ. Here k is in the reciprocal axes of the conventional cell."]}, "run_times": {"relaxation_and_ground_state": ["The learned potential PET-MAD, first guess at the structure, which DFT may not use (12 atoms): 20 s on 4 vCPUs (AMD EPYC).", "r²SCAN+rVV10 single point, 2 runs (12 atoms, 24 k-points, spin-polarised): 29 to 50 s each on 16 vCPUs (Intel Xeon).", "r²SCAN+rVV10 single point (12 atoms, 18 k-points): 17 s on 4 vCPUs (AMD EPYC).", "r²SCAN+rVV10 relaxation, 4 runs (12 atoms): from 48 s (18 k-points, 5 steps) to 4.4 min (24 k-points, 23 steps) on 16 vCPUs, summing to 7.1 min.", "r²SCAN+rVV10 single point with band energies, 2 runs (12 atoms, 24 k-points): 28 s (bands at 67 k-points) and 45 s (bands at 113 k-points) on 16 vCPUs (Intel Xeon).", "r²SCAN+rVV10+SOC single point with band energies (12 atoms, 18 k-points, bands at 13 k-points): 60 s on 16 vCPUs (Intel Xeon).", "Together these used 2.9 vCPU-hours."]}}